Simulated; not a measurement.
{"formula": "AlGePo", "space_group": "R-3m", "property": "refractive index and optical absorption", "method": {"name": "r²SCAN+rVV10 by independent particles, moved to HSE06's gap, without excitons, local fields, phonons or spin–orbit coupling", "program": "dft", "known_error": "In our test on PbTe, whose gap spin–orbit coupling nearly closes, this method falsely made it a solar cell of 28% efficiency."}, "notes": ["The onsets share the error of HSE06's gap. We have no test against measurement on compounds of Po or At, and in our tests on 56 of Tl, Pb or Bi, HSE06 without spin–orbit coupling missed the measured gap by 0.5 eV on average, and was usually too wide.", "Coordinates of k are in the reciprocal axes of the conventional cell.", "The remaining notes are on the crystal's structure and ground state.", "Nearly all the compounds of Po from which the hull is built are copies of like elements' compounds, so a missing competing phase is likelier than usual.", "Without spin–orbit coupling, the gap in r²SCAN+rVV10 of a compound of Pb, Bi or Po can be far wider than the real one, as it is in PbTe and Bi₂Te₃.", "With spin–orbit coupling a gap in r²SCAN+rVV10 is usually too narrow, so it needn't be nearer the real one than the gap without."], "caution": "Some of these results are doubtful; see the notes after them.", "structure": {"cell": {"a": 4.13, "c": 36.043}, "sites": [["Al", "6c", 0, 0, 0.2458], ["Ge", "6c", 0, 0, 0.1777], ["Po", "6c", 0, 0, 0.3831]], "relaxed_in": "r²SCAN+rVV10", "starting_structure": "a calculated one, made by putting other elements into a structure from the Materials Project or the Crystallography Open Database, with its cell estimated from like compounds, by learned potentials and a fit to DFT's volumes"}, "values": {"refractive_index_at_long_wavelengths": 3.26, "electronic_permittivity": 10.6, "refractive_index_at_589_nm": 3.64, "refractive_index_at_589_nm_by_polarisation": {"across c": 3.69, "along c": 3.55}, "birefringence_at_long_wavelengths": 0.228, "birefringence_at_589_nm": 0.141, "abbe_number": null, "onset_of_direct_absorption_at_1_per_μm_eV": 1.31, "onset_above_band_gap_eV": 0.71, "onset_of_direct_absorption_at_10_per_μm_eV": 2.43, "direct_absorption_at_589_nm_per_μm": 6.7, "efficiency_of_an_ideal_solar_cell_0.5_μm_thick_by_direct_absorption_percent": 13.1}, "ground_state": {"method": "r²SCAN+rVV10", "program": "dft", "energy_above_hull_meV_per_atom": 0, "magnetic_order": "none"}, "notes_on_the_results": {"notes": ["Spin–orbit coupling takes much of HSE06's gap, so this spectrum, which lacks it, may be far from the real one.", "Every transition is moved up by 0.32 eV, which makes the least direct gap 0.61 eV, as in HSE06. That is also its band gap.", "The transition across r²SCAN+rVV10's least direct gap, at the zone-boundary point k = (0, 0, 1.5), is allowed: its Kane energy 2|p|²/m is 1.20 eV, as a mean over polarisations (0.00 across c and 3.6 along c).", "Direct absorption that is under 1 per μm, but can still matter in a thick piece, begins at the least direct gap of 0.61 eV.", "Some polarisation reaches 1 per μm at 0.87 eV, and each has done so by 1.32 eV. But they don't all reach it at once until 1.51 eV. By axis, it is first reached at 1.31 eV across c and 0.87 eV along c.", "Up to 8 eV, the mean ε₂, smoothed by 0.1 eV, has a peak of 26 at 4.4 eV.", "Light of 589 nm lies above the direct gap, so the index there is the real part of a complex one, which we haven't tested and which can change fast with the wavelength. The mean index rises by 0.3893 from 656 to 486 nm, for an Abbe number of 6.8, which doesn't count, since the crystal absorbs at or near those wavelengths.", "Sunlight (AM1.5G) offers 62.0 mA/cm² above the band gap of 0.61 eV, of which a film 500 nm thick on a mirror, with no reflection at its front, absorbs 43.5. With only the radiative loss of a perfect absorber with that gap, a film's efficiency would be 13.1%. That is as uncertain as the absorption near the edge.", "The shift exceeds the gap that it corrects, so the strength of the absorption near the edge is uncertain. Local fields would lower the index and the absorption most for light polarised perpendicular to its layers. In our tests on four layered semiconductors, that index less the one within the layers was 0.2 to 0.6 too high, so a large birefringence may be half the real one, and a small one many times too small or of the wrong sign. If p, d or f levels of Po form a band edge, spin–orbit coupling mixes them, which can shrink the spread between polarisations.", "Spin–orbit coupling, which is left out, narrows the least direct gap by 0.29 eV, and may move the onsets by as much. The absorption at 589 nm could then be much stronger. A solar cell's efficiency could be far from this one.", "Spin–orbit coupling may invert these bands, which would make this spectrum's edge false."]}, "run_times": {"this_property": ["HSE06 single point with band energies, 2 runs (6 atoms, 100 k-points): 36 s (bands at 3 k-points) and 37 s (bands at 2 k-points) on 16 vCPUs (Intel Xeon).", "r²SCAN+rVV10 single point with independent-particle optics, 2 runs (6 atoms, 196 k-points): 14 s (1 k-point for the optics, 9 empty bands) and 1.9 min (32 empty bands, k·p interpolation between the k-points) on 4 vCPUs.", "Together these used 28 vCPU-minutes."]}}